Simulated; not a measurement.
{"formula": "Ta2Ru3Ge2", "space_group": "R3m", "property": "band gap", "method": {"name": "HSE06, without phonons or spin–orbit coupling, but for the values that name the coupling", "program": "dft", "known_error": "In our tests on 13 compounds of Ru, Rh or Os without moments, to which it gave under 2.3 eV, HSE06's gap was always wider than the measured one, by 0.35 eV on average."}, "notes": ["The change that spin–orbit coupling makes to the gap is from HSE06 made self-consistent with it.", "Coordinates of k are in the reciprocal axes of the conventional cell."], "structure": {"cell": {"a": 4.285, "c": 20.887}, "sites": [["Ta", "3a", 0, 0, 0], ["Ta", "3a", 0, 0, 0.4908], ["Ru", "3a", 0, 0, 0.1226], ["Ru", "3a", 0, 0, 0.619], ["Ru", "3a", 0, 0, 0.8719], ["Ge", "3a", 0, 0, 0.2535], ["Ge", "3a", 0, 0, 0.7413]], "relaxed_in": "r²SCAN", "starting_structure": "a calculated one from the Open Quantum Materials Database"}, "values": {"band_gap_eV": 0.9, "gap_type": "indirect", "valence_top_at": "Γ", "conduction_bottom_at": "zone-boundary point k = (0, 0.5, 1)", "least_direct_gap_eV": 1.78, "least_direct_gap_at": "Γ", "band_gap_with_spin_orbit_eV": 0.87, "least_direct_gap_with_spin_orbit_eV": 1.69}, "ground_state": {"method": "r²SCAN", "program": "dft", "energy_above_hull_meV_per_atom": 0, "band_gap_eV": 0.49, "band_gap_with_spin_orbit_eV": 0.48, "magnetic_order": "none"}, "run_times": {"this_property": ["HSE06 single point with band energies (7 atoms, 196 k-points, bands at 7 k-points): 49 s on 16 vCPUs (AMD EPYC).", "HSE06 single point (7 atoms, 32 k-points): 8 s on 16 vCPUs (AMD EPYC).", "HSE06+SOC single point (7 atoms, 32 k-points): 35 s on 16 vCPUs (AMD EPYC).", "Together these used 25 vCPU-minutes."]}}